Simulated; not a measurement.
{"formula": "RhF4", "space_group": "Cmmm", "property": "magnetic ground state among collinear orders", "method": {"name": "r²SCAN+rVV10", "program": "dft", "known_error": "On insulators without a U in our tests, it told rightly whether a magnet has a net moment or is an antiferromagnet in 124 of 135, missed measured ordered moments by 0.4 μB on average, and gave an order to 9 of 22 that really have none. Its competing phases and elements may have used any of our builds. Put on one zero, their energies agreed within 0.13 meV per atom in nine of ten, but about one magnetic run in fifty ended in another state."}, "notes": ["The moments are spins alone, and a site's is that within a sphere whose radius is about 0.4 of its atom's shortest bond. That holds only a third to three quarters of a 4d or 5d ion's spin.", "A label such as F2 counts that element's sites, in the structure's order.", "Without a U, the gap in r²SCAN+rVV10 of a compound with moments on an open d shell can be several times too narrow."], "caution": "Some of these results are doubtful; see the notes after them.", "values": {"magnetic_order": "antiferromagnetic", "kind_of_order_is_decided_in_this_method": true, "net_moment_μB_per_formula_unit": 0.0, "site_moments_μB": {"Rh": [0.49, -0.49], "F2": [0.16, -0.16]}, "list_of_orders": [{"order": "the ground state's order (spins opposed in all of the Rh–Rh pairs at 3.07 Å and none at 4.51 Å)", "energy_meV_per_magnetic_atom": -4.2}, {"order": "spins opposed in all of the Rh–Rh pairs at 3.07 Å and half at 4.51 Å", "energy_meV_per_magnetic_atom": -3.7}, {"order": "spins opposed in all of the Rh–Rh pairs at 3.07 Å and all at 4.51 Å", "energy_meV_per_magnetic_atom": -2.9}, {"order": "spins opposed in half of the Rh–Rh pairs at 3.07 Å and none at 4.51 Å", "energy_meV_per_magnetic_atom": -1.5}, {"order": "parallel spins", "energy_meV_per_magnetic_atom": 0}]}, "structure": {"cell": {"a": 5.705, "b": 7.029, "c": 3.063}, "sites": [["Rh", "2a", 0, 0, 0], ["F", "4h", 0.2175, 0, 0.5], ["F", "4i", 0, 0.2644, 0]], "relaxed_in": "r²SCAN+rVV10", "starting_structure": "a calculated one from the Open Quantum Materials Database"}, "ground_state": {"method": "r²SCAN+rVV10", "program": "dft", "energy_above_hull_meV_per_atom": 63}, "notes_on_the_results": {"notes": ["By their coarse meshes of k-points, the list's energies can be several meV off.", "The crystal lies 63 meV per atom above another structure of this formula, one built by analogy with a form of IrF₄, in space group Fdd2.", "Spins are opposed in all of the Rh–Rh pairs at 3.06 Å. The spins form alternating (001) layers, 3.1 Å apart.", "This is the lowest state found from 13 collinear starts. The list's distances and energies, per Rh, are from rougher runs with fewer k-points, on the structure relaxed from parallel spins. With the two compared states relaxed and with the full k-points, this state lies 4.5 meV per Rh below parallel spins. The list leaves out further states, from +0.9 up.", "The ground state leaves out spin–orbit coupling, which is strong on Rh, and can change or remove the moments, and with them the order and any gap."]}}